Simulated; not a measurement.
{"formula": "VPd6Ag", "space_group": "P4/mmm", "property": "magnetic ground state among collinear orders", "method": {"name": "r²SCAN", "program": "dft", "known_error": "On metals of V to Ni other than oxides and halides in our tests, it told rightly whether a magnet has a net moment or is an antiferromagnet in 82 of 96, made strong magnets' net moments 14% too large on average, and gave moments to 13 of 22 that have no magnetic order. Its competing phases and elements may have used any of our builds. Put on one zero, their energies agreed within 0.13 meV per atom in nine of ten, but about one magnetic run in fifty ended in another state."}, "notes": ["The moments are spins alone, and a site's is that within a sphere whose radius is about 0.4 of its atom's shortest bond.", "Plain r²SCAN's moments in the antiferromagnetic metals that we tested were about right where the measured ones are large, but 1 to 2 μB too high where those are about 2 μB or less. Plain r²SCAN also gives moments, small or large, to many metals that have no magnetic order."], "caution": "Some of these results are doubtful; see the notes after them.", "structure": {"cell": {"a": 3.903, "c": 7.853}, "sites": [["V", "1a", 0, 0, 0], ["Pd", "1c", 0.5, 0.5, 0], ["Pd", "1d", 0.5, 0.5, 0.5], ["Pd", "4i", 0, 0.5, 0.2381], ["Ag", "1b", 0, 0, 0.5]], "relaxed_in": "r²SCAN", "starting_structure": "a calculated one from the Alexandria database"}, "values": {"magnetic_order": "antiferromagnetic", "kind_of_order_is_decided_in_this_method": true, "net_moment_μB_per_formula_unit": 0.0, "site_moments_μB": {"V": [1.45, -1.45]}, "list_of_orders": [{"order": "the ground state's order (spins opposed in all of the V–V pairs at 3.90 Å and none at 7.83 Å)", "energy_meV_per_magnetic_atom": -53}, {"order": "spins opposed in all of the V–V pairs at 3.90 Å and all at 7.83 Å", "energy_meV_per_magnetic_atom": -50}, {"order": "spins opposed in none of the V–V pairs at 3.90 Å and all at 7.83 Å (1.1 μB on V)", "energy_meV_per_magnetic_atom": -0.2}, {"order": "parallel spins (1.0 μB on V)", "energy_meV_per_magnetic_atom": 0}]}, "ground_state": {"method": "r²SCAN", "program": "dft", "energy_above_hull_meV_per_atom": 7}, "notes_on_the_results": {"notes": ["By their coarse meshes of k-points, the list's energies can be several meV off.", "Spins are opposed in all of the V–V pairs at 3.90 Å and in none at 5.52 Å. The spins form alternating (110) layers, 2.8 Å apart.", "This is the lowest state found from seven collinear starts. The list's distances and energies, per V, are from rougher runs with fewer k-points, on the structure relaxed from parallel spins. With the two compared states relaxed and with the full k-points, this state lies 56 meV per V below parallel spins. The list leaves out further states, from +4.1 up."]}}